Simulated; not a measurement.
{"formula": "C10H6CuN4NiS4", "space_group": "P4_2/mmc", "property": "dielectric response", "method": {"name": "r²SCAN+U+rVV10 (U = 2.4 eV on Ni) finite displacements for the vibrations and the Born charges, by forces and Berry phases, and HSE06 perturbation theory for the electronic permittivity, at 0 K, in its magnetic order", "program": "dft", "known_error": "In our tests of this method on magnetic insulators in which HSE06 gave a value, most of them with a U, the electronic permittivity was typically 5% from the measured one (12 crystals, whose mean errors reached 10%), and the static one typically 7% (15, many measured at room temperature, whose mean errors reached 21%), but no tested crystal was molecular or hydrogen-bonded."}, "notes": ["Perturbation theory here doesn't take r²SCAN with spin, so the electronic permittivity is HSE06's, on the same structure.", "Harmonic stretches of bonds to H lie several per cent above the real ones.", "Any group that turns in the real crystal, and would add to the static permittivity, is held here in one orientation.", "The indices and the reflectance, at normal incidence, hold well below the gap and above the vibrations, and the polarisability is by Clausius and Mossotti's relation. A single permittivity is a mean over directions, and the single index and the reflectance follow from the mean electronic permittivity. The principal indices are listed lowest first, and the birefringence is their spread.", "Tensors have x along a and y in the plane of a and b, and a Born tensor is that of the atom at its site's listed position, with a row for each direction of the field. An element's sites are numbered in the structure's order.", "The listed frequencies are harmonic, at Γ and transverse, with each degenerate set given once. Stability away from Γ wasn't calculated.", "The remaining notes are on the crystal's structure and ground state.", "r²SCAN+rVV10 can choose the wrong magnetic order, or give one to a crystal that really has none."], "caution": "Some of these results are doubtful; see the notes after them.", "values": {"static_permittivity": 4.22, "electronic_permittivity": 3.63, "ionic_permittivity": 0.59, "refractive_index": 1.91, "principal_refractive_indices": [1.733, 1.733, 2.211], "birefringence": 0.478, "reflectance_below_the_gap": 0.097, "electronic_polarisability_Å3_per_formula_unit": 41.4, "static_permittivity_tensor": [[3.65, 0, 0], [0, 3.65, 0], [0, 0, 5.38]], "electronic_permittivity_tensor": [[3.0, 0, 0], [0, 3.0, 0], [0, 0, 4.89]], "born_charges_e": [{"site": "Cu", "mean": 1.78, "tensor": [[2.09, 0, 0], [0, 2.09, 0], [0, 0, 1.17]]}, {"site": "Ni", "mean": 0.17, "tensor": [[-0.29, 0, 0], [0, -0.27, 0], [0, 0, 1.08]]}, {"site": "C1", "mean": -0.24, "tensor": [[-0.28, 0, 0], [0, -0.27, 0], [0, 0, -0.16]]}, {"site": "C2", "mean": 0.47, "tensor": [[0.15, 0, 0], [0, -0.28, 0.31], [0, 1.89, 1.54]]}, {"site": "C3", "mean": -0.25, "tensor": [[-0.01, 0, 0], [0, 0.02, 0.73], [0, -1.35, -0.77]]}, {"site": "N", "mean": -0.32, "tensor": [[-0.28, 0, 0], [0, -0.44, -0.44], [0, 0.78, -0.24]]}, {"site": "H1", "mean": 0.29, "tensor": [[0.36, 0, 0], [0, 0.25, 0], [0, 0, 0.25]]}, {"site": "H2", "mean": 0.17, "tensor": [[0.28, 0, 0], [0, 0.18, -0.06], [0, -0.14, 0.06]]}, {"site": "S", "mean": -0.58, "tensor": [[-0.26, 0, 0], [0, -0.29, 0.04], [0, -0.22, -1.2]]}], "infrared_active_frequencies_cm-1": [56, 60, 74, 105, 116, 157, 177, 190, 283, 290, 303, 354, 374, 448, 507, 518, 531, 634, 712, 764, 785, 837, 1085, 1130, 1194, 1217, 1304, 1340, 1440, 1477, 1569, 3212, 3225, 3382], "permittivity_that_each_adds": [0.02, 0.03, 0.05, 0.07, 0.12, 0.01, 0.03, 0.01, 0.0, 0.05, 0.0, 0.01, 0.01, 0.0, 0.02, 0.0, 0.0, 0.0, 0.0, 0.04, 0.01, 0.0, 0.02, 0.0, 0.06, 0.0, 0.0, 0.01, 0.0, 0.0, 0.0, 0.0, 0.0, 0.0], "other_optical_frequencies_cm-1": [26, 56, 68, 74, 76, 80, 85, 87, 99, 114, 133, 155, 186, 197, 199, 215, 260, 275, 283, 296, 296, 297, 361, 362, 379, 421, 492, 511, 534, 535, 538, 538, 539, 544, 549, 633, 713, 743, 744, 746, 748, 752, 753, 764, 782, 836, 918, 918, 919, 919, 1089, 1102, 1103, 1131, 1202, 1203, 1216, 1218, 1306, 1307, 1308, 1340, 1346, 1349, 1438, 1476, 1574, 1576, 1579, 2032, 2033, 3212, 3225, 3225, 3225, 3383, 3480, 3480], "highest_polar_longitudinal_frequency_cm-1": 3382}, "structure": {"cell": {"a": 6.777, "c": 16.115}, "sites": [["Cu", "2e", 0, 0, 0.25], ["Ni", "2c", 0, 0.5, 0], ["C", "4h", 0.5, 0.5, 0.2127], ["C", "8o", 0, 0.3948, 0.1859], ["C", "8o", 0, 0.3986, 0.3291], ["N", "8o", 0, 0.2957, 0.2575], ["H", "4h", 0.5, 0.5, 0.1465], ["H", "8o", 0, 0.3148, 0.3861], ["S", "8o", 0, 0.2725, 0.093]], "relaxed_in": "r²SCAN+rVV10", "starting_structure": "a measured one from the Crystallography Open Database"}, "ground_state": {"method": "r²SCAN+rVV10", "program": "dft", "energy_above_hull_meV_per_atom": 326, "magnetic_order": "antiferromagnetic"}, "notes_on_the_results": {"notes": ["In r²SCAN+rVV10 the gap is under 0.3 eV, so the crystal was relaxed again in r²SCAN+U+rVV10, with a U of 2.4 eV on Ni. These results are for that crystal, and the structure that is given is the one from which it began. The new cell is 0.2% larger, and its gap on the k-mesh is 0.32 eV.", "Of the 0.59 that the ions add to the mean permittivity, 0.12 comes from the vibration at 116 cm⁻¹ (kinetic energy 44% C, 14% Cu, 13% H, 12% Ni and 10% S), 0.07 from that at 105 cm⁻¹ (42% C, 18% H, 17% Ni and 16% S) and 0.06 from that at 1194 cm⁻¹ (56% C and 42% H). The polar vibrations' mean frequency, weighted by what each adds and taken over inverse squares, is 127 cm⁻¹. That leaves out those under 60 cm⁻¹, which together add only 0.02.", "The lowest optical vibration's kinetic energy is 36% C, 27% S, 18% Cu and 17% N, and the highest one's 80% H and 20% C.", "The lowest vibration at Γ, at 26 cm⁻¹, is too near zero to tell whether the crystal would distort.", "Where the gap without exact exchange is narrow or closed, as it is here, HSE06's electronic permittivity can be far off.", "The structure's symmetry forbids piezoelectricity.", "A comparison in PBEsol, with a U of 7 eV on Cu and 6.2 eV on Ni, without dispersion forces, on the crystal relaxed again, gave no result. In PBEsol+U the least direct gap is only 0.19 eV, under our limit of 0.3 eV, below which the response to a field may not be converged. That relaxation, and any run in PBEsol with phonons or Berry phases, count in this record's times, but not in its values.", "The remaining notes are on the crystal's structure and ground state.", "Calculated moments can open a gap as narrow as this crystal's in one that is really a metal, as r²SCAN's do in TaSe₂, though a real gap may also be wider."]}, "run_times": {"this_property": ["r²SCAN+U+rVV10 single point, 2 runs (104 atoms, spin-polarised): 19 s (8 k-points) and 64 s (32 k-points) on 16 vCPUs (AMD EPYC).", "r²SCAN+U+rVV10 relaxation, 2 runs (104 atoms, spin-polarised): 75 s (36 k-points, 2 steps) and 2.8 min (18 k-points, 8 steps) on 16 vCPUs (AMD EPYC).", "r²SCAN+U+rVV10 single point with band energies, 2 runs (104 atoms, 36 k-points, spin-polarised): 65 s (bands at 3 k-points) and 3.1 min (bands at 29 k-points) on 16 vCPUs (AMD EPYC).", "r²SCAN+U+rVV10 finite-difference Γ-point phonons with their ground state (104 atoms, 36 k-points, spin-polarised): 12 h on 16 vCPUs (AMD EPYC).", "r²SCAN+U+rVV10 single point with Berry-phase polarisation, 31 runs (104 atoms, 48 k-points, spin-polarised): 77 s to 5.3 min each on 16 vCPUs, summing to 1.8 h.", "HSE06 single point (104 atoms, 8 k-points, spin-polarised): 5.8 min on 16 vCPUs (AMD EPYC).", "HSE06 DFPT permittivity and Born charges with their ground state (104 atoms, 8 k-points, further k-points of its own for the field's response, spin-polarised): 44 min on 32 vCPUs (AMD EPYC).", "PBEsol+U single point, 3 runs (104 atoms, spin-polarised): from 18 s (8 k-points) to 55 s (32 k-points) on 16 vCPUs (AMD EPYC), summing to 92 s.", "PBEsol+U search for the lowest filling of the orbitals (104 atoms, 4 k-points, spin-polarised, light settings): 79 s on 16 vCPUs (AMD EPYC).", "PBEsol+U relaxation, 2 runs (104 atoms, spin-polarised): 54 s (36 k-points, 2 steps) and 73 s (18 k-points, 9 steps) on 16 vCPUs (AMD EPYC).", "PBEsol+U single point with band energies, 2 runs (104 atoms, 36 k-points, spin-polarised): 47 s (bands at 3 k-points) and 1.9 min (bands at 22 k-points) on 16 vCPUs (AMD EPYC).", "Together these used 247 vCPU-hours."]}}